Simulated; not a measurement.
{"formula": "Li2HPO4", "space_group": "Pmn2_1", "property": "effective masses", "method": {"name": "r²SCAN without spin–orbit coupling or phonons, as the bare bands' conductivity masses, averaged over each edge's carriers at 300 K", "program": "The DFT code and BoltzTraP2 26.3.1", "known_error": "We have no test on bands as narrow as its holes', whose masses depend strongly on the functional, and whose real carriers often hop as small polarons, while in our tests the electrons' masses of 12 semiconductors were 8% off HSE06's."}, "notes": ["A carrier's mass is the harmonic mean over directions.", "The distance to the next band is the least at one k-point, among the states within 0.1 eV of the edge.", "Coordinates of k are in the reciprocal axes of the conventional cell.", "The remaining notes are on the crystal's structure and ground state.", "The gap in r²SCAN is typically 20 to 30% too narrow, by our tests."], "values": {"electron_mass_mₑ": 0.57, "electron_masses_by_direction_mₑ": {"along c": 0.54, "along a": 0.56, "along b": 0.63}, "electron_density_of_states_mass_mₑ": 0.57, "effective_density_of_conduction_states_at_300_K_per_cm3": 1.1e+19, "conduction_bottom_at": "Γ", "distance_to_the_next_conduction_band_eV": 2.08, "hole_mass_mₑ": 5.1, "hole_masses_by_direction_mₑ": {"along a": 2.7, "along c": 7.5, "along b": 12}, "hole_density_of_states_mass_mₑ": 5.0, "effective_density_of_valence_states_at_300_K_per_cm3": 2.8e+20, "valence_top_at": "zone-boundary point k = (0, 0.5, 0)", "distance_to_the_next_valence_band_eV": 0.19}, "structure": {"cell": {"a": 6.441, "b": 5.146, "c": 4.75}, "sites": [["Li", "4b", 0.2373, 0.1652, 0], ["H", "2a", 0, 0.4939, 0.4141], ["P", "2a", 0, 0.6642, 0.9897], ["O", "2a", 0, 0.3784, 0.9152], ["O", "2a", 0, 0.6706, 0.3392], ["O", "4b", 0.1962, 0.8075, 0.9041]], "relaxed_in": "r²SCAN", "starting_structure": "a calculated one from the Alexandria database"}, "ground_state": {"method": "r²SCAN", "program": "dft", "energy_above_hull_meV_per_atom": 35, "magnetic_order": "none"}, "run_times": {"this_property": ["r²SCAN single point with band energies (16 atoms, 72 k-points, bands at 72 k-points): 21 s on 4 vCPUs (Intel Xeon).", "r²SCAN single point with band energies, 4 runs (16 atoms, 72 k-points): from 10 s (bands at 320 k-points) to 18 s (bands at 261 k-points) on 16 vCPUs (Intel Xeon), summing to 50 s.", "BoltzTraP2, band interpolation and Boltzmann transport (16 atoms, 3 bands, 394 irreducible k-points): 4 s on 4 vCPUs (Intel Xeon).", "Together these used 15 vCPU-minutes."]}}